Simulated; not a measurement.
{"formula": "UNi5Si3", "space_group": "Pnma", "property": "Bader charges", "method": {"name": "r²SCAN, with Bader's analysis of the density", "program": "our DFT code", "known_error": "In our tests on over 100 crystals, our DFT code's and VASP's mean charges of an element differed by 0.01 e in the median, and by about 0.3 e at most, in perchlorates, where our DFT code's match a calculation with all the electrons."}, "notes": ["Sites are numbered by element in the order of the structure's list, and are given only where an element's atoms differ by 0.05 e or more.", "A Bader charge is not an oxidation state: in a salt it's usually smaller, and in an alloy it also counts how the atoms share the space.", "Our own script averages the atoms' charges, and gives any maximum of the density on a bond between two like atoms of a non-metal or metalloid to those atoms.", "Electrons between the atoms, as in an electride, count as an atom's unless the density has a maximum there.", "The values leave out spin–orbit coupling.", "The remaining notes are on the crystal's structure and ground state.", "A partly filled 5f shell has several states in r²SCAN, and a calculation can end in one that is up to 0.1 eV per atom above the lowest, with another gap and another ranking of the magnetic orders. In our tests, r²SCAN's volumes for metals with moments on uranium ran from 4% too small to 7% too large.", "DFT can miss strong correlation in the 5f bands of uranium, so the real states at the Fermi level may be quite different.", "r²SCAN can give a metal moments that are too large, or that the real one lacks, and can choose the wrong order."], "caution": "The crystal's structure or ground state is in some doubt; see the notes after the results.", "structure": {"cell": {"a": 18.738, "b": 3.807, "c": 6.521}, "sites": [["U", "4c", 0.1443, 0.25, 0.1232], ["Ni", "4c", 0.0167, 0.25, 0.3884], ["Ni", "4c", 0.1144, 0.25, 0.6489], ["Ni", "4c", 0.2922, 0.25, 0.9395], ["Ni", "4c", 0.3024, 0.25, 0.3285], ["Ni", "4c", 0.4943, 0.25, 0.6372], ["Si", "4c", 0.2347, 0.25, 0.6319], ["Si", "4c", 0.4133, 0.25, 0.9231], ["Si", "4c", 0.4285, 0.25, 0.344]], "relaxed_in": "r²SCAN", "starting_structure": "a calculated one from the Open Quantum Materials Database"}, "values": {"mean_charges_e": {"U": 1.57, "Ni": -0.4, "Si": 0.14}, "charges_of_unlike_sites_e": {"Ni1": -0.46, "Ni2": -0.28, "Ni3": -0.54, "Ni4": -0.39, "Ni5": -0.31}, "mean_basin_volumes_Å3": {"U": 18.8, "Ni": 12.1, "Si": 12.3}}, "ground_state": {"method": "r²SCAN", "program": "our DFT code", "energy_above_hull_meV_per_atom": 0, "magnetic_order": "antiferromagnetic"}, "notes_on_the_results": {"notes": ["The remaining notes are on the crystal's structure and ground state.", "The ground state's moments on uranium are the spins alone, without the orbital moments that spin–orbit coupling brings. The real moments on uranium, and their order, may be quite different, and in many such metals they vanish."]}, "run_times": {"this_property": ["Our DFT code, r²SCAN single point with Bader charges (72 atoms, 120 k-points, spin-polarised): 87 min on 16 vCPUs (Intel Xeon)."]}}